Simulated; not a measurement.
{"formula": "Zr6NiAu2", "space_group": "P-62m", "property": "Bader charges", "method": {"name": "r²SCAN, with Bader's analysis of the density", "program": "our DFT code", "known_error": "In our tests on over 100 crystals, our DFT code's and VASP's mean charges of an element differed by 0.01 e in the median, and by about 0.3 e at most, in perchlorates, where our DFT code's match a calculation with all the electrons."}, "notes": ["Sites are numbered by element in the order of the structure's list, and are given only where an element's atoms differ by 0.05 e or more.", "A Bader charge is not an oxidation state: in a salt it's usually smaller, and in an alloy it also counts how the atoms share the space.", "Our own script averages the atoms' charges, and gives any maximum of the density on a bond between two like atoms of a non-metal or metalloid to those atoms.", "Electrons between the atoms, as in an electride, count as an atom's unless the density has a maximum there.", "The values leave out spin–orbit coupling."], "structure": {"cell": {"a": 7.919, "c": 3.36}, "sites": [["Zr", "3f", 0.4017, 0, 0], ["Zr", "3g", 0.7536, 0, 0.5], ["Ni", "1a", 0, 0, 0], ["Au", "2d", "1/3", "2/3", 0.5]], "relaxed_in": "r²SCAN", "starting_structure": "a calculated one from the Alexandria database"}, "values": {"mean_charges_e": {"Zr": 1.02, "Ni": -1.98, "Au": -2.06}, "charges_of_unlike_sites_e": {"Zr1": 1.09, "Zr2": 0.94}, "mean_basin_volumes_Å3": {"Zr": 17.7, "Ni": 20.3, "Au": 28.0}}, "ground_state": {"method": "r²SCAN", "program": "our DFT code", "energy_above_hull_meV_per_atom": 61, "magnetic_order": "none"}, "run_times": {"this_property": ["Our DFT code, r²SCAN single point with Bader charges (9 atoms, 735 k-points): 43 s on 4 vCPUs (AMD EPYC)."]}}